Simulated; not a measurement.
{"formula": "C7H7NO3", "space_group": "P-1", "property": "effective masses", "method": {"name": "r²SCAN+rVV10 without spin–orbit coupling or phonons, as the bare bands' conductivity masses, averaged over each edge's carriers at 300 K", "program": "The DFT code and BoltzTraP2 26.3.1"}, "notes": ["A carrier's mass is the harmonic mean over directions.", "The distance to the next band is the least at one k-point, among the states within 0.1 eV of the edge.", "Coordinates of k are in the reciprocal axes of the conventional cell.", "The remaining notes are on the crystal's structure and ground state.", "In a crystal of molecules, the gap in r²SCAN+rVV10 was typically 35 to 45% narrower than by G₀W₀ in our tests."], "caution": "Some of these results are doubtful; see the notes after them.", "structure": {"cell": {"a": 5.519, "b": 7.731, "c": 8.357, "alpha": 73.56, "beta": 82.41, "gamma": 89.11}, "sites": [["C", "2i", 0.0059, 0.2063, 0.2441], ["C", "2i", 0.0521, 0.5026, 0.7662], ["C", "2i", 0.0936, 0.3514, 0.2924], ["C", "2i", 0.1009, 0.0241, 0.2761], ["C", "2i", 0.1925, 0.7309, 0.8448], ["C", "2i", 0.3386, 0.8169, 0.9312], ["C", "2i", 0.4107, 0.8319, 0.3873], ["H", "2i", 0.043, 0.3662, 0.7574], ["H", "2i", 0.2457, 0.3506, 0.3612], ["H", "2i", 0.2873, 0.7281, 0.4738], ["H", "2i", 0.2968, 0.9581, 0.9233], ["H", "2i", 0.3454, 0.4694, 0.909], ["H", "2i", 0.4572, 0.7999, 0.2682], ["H", "2i", 0.4259, 0.1522, 0.5585], ["O", "2i", 0.0169, 0.9021, 0.2332], ["O", "2i", 0.2961, 0.0052, 0.3592], ["O", "2i", 0.5, 0.7394, 0.0119], ["N", "2i", 0.222, 0.5544, 0.8471]], "relaxed_in": "r²SCAN+rVV10", "starting_structure": "a measured one from the Crystallography Open Database"}, "values": {"electron_mass_mₑ": 2.6, "electron_masses_by_direction_mₑ": {"at 26° from the normal to the bc plane": 1.2, "at 13° from [110]": 3.1, "at 8° from the normal to the ab plane": 32}, "electron_density_of_states_mass_mₑ": 4.0, "effective_density_of_conduction_states_at_300_K_per_cm3": 2e+20, "conduction_bottom_at": "zone-boundary point k = (0.5, 0, 0)", "distance_to_the_next_conduction_band_eV": 0.24, "hole_mass_mₑ": 14, "hole_masses_by_direction_mₑ": {"at 6° from c": 6.8, "at 9° from the normal to the bc plane": 20, "at 12° from the normal to the ac plane": 40}, "hole_density_of_states_mass_mₑ": 13, "effective_density_of_valence_states_at_300_K_per_cm3": 1.2e+21, "valence_top_at": "near k = (−0.29, 0.01, 0.42)", "distance_to_the_next_valence_band_eV": 0.17}, "ground_state": {"method": "r²SCAN+rVV10", "program": "dft", "energy_above_hull_meV_per_atom": 243, "magnetic_order": "none"}, "notes_on_the_results": {"notes": ["The remaining notes are on the crystal's structure and ground state.", "Its volume ends 5% smaller than in the measured structure from which it began. The calculation leaves out thermal and zero-point expansion."], "on_the_method": {"known_error": "We have no test on crystals of molecules or on bands as narrow as its holes', whose masses depend strongly on the functional, and whose real carriers often hop as small polarons."}}, "run_times": {"this_property": ["r²SCAN+rVV10 single point with band energies, 6 runs (36 atoms, 36 k-points): from 9 s (bands at 1 k-point) to 42 s (bands at 320 k-points) on 16 vCPUs (Intel Xeon), summing to 2.3 min.", "BoltzTraP2, band interpolation and Boltzmann transport (36 atoms, 5 bands, 493 irreducible k-points): 6 s on 4 vCPUs (AMD EPYC).", "Together these used 37 vCPU-minutes."]}}